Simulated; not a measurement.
{"formula": "SrZnAl3", "space_group": "I4mm", "property": "relaxed structure and formation energy", "method": {"name": "r²SCAN", "program": "dft", "known_error": "On alloys and other crystals with few anions or none in our tests, it missed measured formation enthalpies by 0.05 eV per atom and volumes by 1.5% on average. Its competing phases and elements may have used one too. Put on one zero, their energies agreed within 0.13 meV per atom in nine of ten, but about one magnetic run in fifty ended in another state."}, "notes": ["A learned potential took the relaxation's first steps, and DFT finished it. No distortion of lower symmetry was looked for, except any that an order of spins or orbitals brings, so the crystal may be unstable against one.", "The hull is built from a list of measured and predicted phases of these elements, in the same method. Most of those were relaxed by a learned potential and then loosely by DFT, which in a few left the potential's cell as it was.", "The states at the Fermi level are averaged over about 0.1 eV.", "A label such as Al1 counts that element's sites, in the structure's order.", "The formation energy is relative to fcc Sr (ferromagnetic in r²SCAN, unlike the real metal; the moments lower it by about 8 meV per atom), hcp Zn and fcc Al.", "Our list of phases has no other structure of this formula, so none was compared."], "structure": {"cell": {"a": 4.279, "c": 11.479}, "sites": [["Sr", "2a", 0, 0, 0], ["Zn", "2a", 0, 0, 0.3885], ["Al", "2a", 0, 0, 0.6127], ["Al", "4b", 0, 0.5, 0.2553]], "relaxed_in": "r²SCAN", "before_relaxation": {"source": "a calculated one from the Alexandria database", "space_group": "I4mm", "cell": {"a": 4.311, "c": 11.484}, "sites": [["Sr", "2a", 0, 0, 0], ["Zn", "2a", 0, 0, 0.3875], ["Al", "2a", 0, 0, 0.6115], ["Al", "4b", 0, 0.5, 0.2533]]}}, "values": {"formation_energy_eV_per_atom": -0.317, "energy_above_hull_meV_per_atom": 0, "cohesive_energy_eV_per_atom": 3.13, "band_gap_eV": 0.0, "states_at_fermi_level_per_eV_per_atom": 0.24, "unenhanced_sommerfeld_coefficient_mJ_per_K2_per_mol_of_atoms": 0.58, "density_g_per_cm3": 3.7, "volume_Å3_per_atom": 21.02, "magnetic_order": "none", "dimensions_of_bonding": 3, "is_polar": true, "nearest_neighbours_Å": {"Zn–Al": 2.57, "Sr–Zn": 3.29}, "neighbours": {"Sr": "4 Zn at 3.29 Å and 12 Al (4 at 3.29, 4 at 3.53 and 4 at 3.63 Å)", "Zn": "5 Al (1 at 2.57 and 4 at 2.63 Å) and 4 Sr at 3.29 Å", "Al1": "1 Zn at 2.57 Å, 4 Al at 2.69 Å and 4 Sr at 3.29 Å", "Al2": "2 Zn at 2.63 Å, 6 Al (2 at 2.69 and 4 at 3.03 Å) and 4 Sr (2 at 3.53 and 2 at 3.63 Å) [distorted cuboctahedron]"}, "lowest_mixture_of_other_formulas": [{"formula": "SrAl4", "space_group": "I4/mmm", "share_of_atoms": 0.5, "formation_energy_eV_per_atom": -0.26, "structure_is_from": "the Materials Project"}, {"formula": "SrZn2Al2", "space_group": "I4/mmm", "share_of_atoms": 0.5, "formation_energy_eV_per_atom": -0.329, "structure_is_by_analogy": true}], "energy_above_that_mixture_meV_per_atom": -23}, "notes_on_the_results": {"notes": ["The relaxed crystal is itself among the listed phases, one built by analogy with a form of SrZnIn₃.", "No moments survive from a start with parallel spins."]}, "run_times": {"relaxation_and_ground_state": ["The learned potential PET-MAD, first guess at the structure, which DFT may not use (5 atoms): 12 s on 4 vCPUs (Intel Xeon).", "r²SCAN single point, 4 runs (5 atoms): from 5 s (288 k-points, light settings) to 14 s (864 k-points) on 4 vCPUs (AMD EPYC), summing to 36 s.", "r²SCAN relaxation, 2 runs (5 atoms): 18 s (400 k-points, 6 steps) and 25 s (864 k-points, 4 steps) on 4 vCPUs (AMD EPYC).", "r²SCAN single point with band energies (5 atoms, 512 k-points, bands at 184 k-points): 16 s on 4 vCPUs (AMD EPYC).", "Together these used 7.1 vCPU-minutes."]}}